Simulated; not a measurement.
{"formula": "ZnGeTeO6", "space_group": "P312", "property": "phonon spectrum", "method": {"name": "harmonic phonons by finite displacements in r²SCAN", "program": "The DFT code for the forces and phonopy 4.13 for the interpolation, with our own scripts for the force constants and sums", "known_error": "In our tests of r²SCAN on insulators without moments, the highest optical frequency at Γ, without any longitudinal shift, was typically 1.3% from the measured one (91 crystals) and the entropy at 298 K 1.2% (62), with nine in ten within about 6 and 4%, but one soft polar mode was 30% too low."}, "notes": ["The force constants are from frozen waves at 4 distinct wavevectors, on a superlattice that is at least 9 Å across.", "The LO–TO splitting is from Born charges and ε∞ found by perturbation theory with r²SCAN.", "The optical frequencies at Γ are without the shift of the longitudinal modes.", "On a superlattice under 10 Å across the displacements may be off by 5% or more, since it has few of the long waves on which they rest.", "The sums over the modes are given whether or not the crystal survives to each temperature, and leave out anharmonicity and thermal expansion.", "An instability between the calculated wavevectors could be missed, as could a weak one to a uniform strain.", "The Debye temperature is that of a Debye spectrum with the same mean frequency, and can lie far from the usual one, which rests on the sound waves.", "The dispersion's lines are in the reciprocal axes of the conventional cell, and run from Γ up to the wave that doubles the primitive cell. A point with * is interpolated, which is least sure for the lowest branches, and can make a real mode imaginary. At ζ = 0 the longitudinal modes have their shift for that direction. On a superlattice under 10 Å across, a low mode with * can be off by half or more, as one was in our test of HfVGe.", "The values leave out spin–orbit coupling.", "The remaining notes are on the crystal's structure and ground state.", "The gap in r²SCAN is typically 20 to 30% too narrow, by our tests."], "structure": {"cell": {"a": 4.981, "c": 4.516}, "sites": [["Zn", "1a", 0, 0, 0], ["Ge", "1d", "1/3", "2/3", 0.5], ["Te", "1f", "2/3", "1/3", 0.5], ["O", "6l", 0.0047, 0.3598, 0.7306]], "relaxed_in": "r²SCAN", "starting_structure": "a calculated one, made by putting other elements into a structure from the Materials Project or the Crystallography Open Database and relaxing it with the learned potential PET-OMat"}, "values": {"has_imaginary_modes": false, "highest_frequency_cm-1": 746, "optical_frequencies_at_gamma_cm-1": [138, 143, 143, 151, 298, 298, 312, 343, 343, 365, 365, 419, 492, 492, 539, 539, 541, 625, 625, 639, 660, 691, 691, 710], "highest_longitudinal_frequency_at_gamma_cm-1": 746, "frequencies_at_zone_boundary_cm-1": {"A": [69, 69, 127, 127, 148, 168, 192, 250, 250, 348, 357, 357, 372, 372, 390, 457, 457, 558, 558, 592, 592, 600, 647, 697, 709, 709, 746], "L": [94, 119, 124, 134, 152, 176, 220, 254, 266, 303, 312, 327, 330, 393, 449, 489, 510, 519, 579, 588, 615, 618, 670, 677, 679, 715, 728], "M": [107, 109, 121, 123, 131, 150, 229, 267, 270, 279, 330, 341, 369, 378, 425, 492, 511, 516, 549, 617, 628, 637, 657, 675, 700, 715, 734]}, "dispersion_cm-1": {"(ζ, 0, 0)": {"ζ = 0": [0, 0, 0, 138, 143, 151, 161, 298, 298, 312, 343, 365, 365, 397, 419, 492, 502, 539, 541, 625, 625, 639, 660, 662, 691, 710, 746], "ζ = 1/4*": [56, 72, 130, 131, 135, 153, 157, 279, 296, 297, 344, 348, 369, 391, 418, 497, 510, 518, 549, 621, 623, 641, 655, 670, 696, 711, 741], "ζ = 1/2": [107, 109, 121, 123, 131, 150, 229, 267, 270, 279, 330, 341, 369, 378, 425, 492, 511, 516, 549, 617, 628, 637, 657, 675, 700, 715, 734]}, "(ζ, ζ, 0)": {"ζ = 0": [0, 0, 0, 138, 143, 151, 161, 298, 298, 312, 343, 365, 365, 397, 419, 492, 502, 539, 541, 625, 625, 639, 660, 662, 691, 710, 746], "ζ = 1/3*": [120, 121, 126, 128, 139, 146, 219, 236, 275, 304, 327, 351, 359, 363, 432, 494, 495, 519, 555, 624, 625, 626, 666, 668, 714, 715, 725], "ζ = 1/2": [107, 109, 121, 123, 131, 150, 229, 267, 270, 279, 330, 341, 369, 378, 425, 492, 511, 516, 549, 617, 628, 637, 657, 675, 700, 715, 734]}, "(0, 0, ζ)": {"ζ = 0": [0, 0, 0, 143, 143, 151, 209, 298, 298, 312, 343, 343, 365, 365, 419, 492, 492, 539, 539, 581, 625, 625, 660, 691, 691, 710, 734], "ζ = 1/4*": [46, 47, 96, 135, 136, 159, 205, 271, 272, 327, 350, 359, 362, 371, 408, 467, 481, 546, 554, 589, 604, 609, 654, 700, 703, 703, 741], "ζ = 1/2": [69, 69, 127, 127, 148, 168, 192, 250, 250, 348, 357, 357, 372, 372, 390, 457, 457, 558, 558, 592, 592, 600, 647, 697, 709, 709, 746]}}, "density_of_states": {"bin_width_cm-1": 40, "percent_of_modes": [0, 1, 6, 13, 4, 2, 6, 6, 8, 6, 3, 2, 7, 6, 2, 9, 7, 8, 3]}, "mean_frequency_cm-1": 408, "mean_frequency_by_element_cm-1": {"Zn": 139, "Ge": 284, "Te": 262, "O": 498}, "debye_temperature_of_the_mean_frequency_K": 783, "widest_gap_cm-1": 7, "branch_groups": [{"branches": 7, "range_cm-1": [0, 229], "kinetic_energy_percent": {"Zn": 42, "Te": 26, "Ge": 18, "O": 14}}, {"branches": 20, "range_cm-1": [236, 746], "kinetic_energy_percent": {"O": 85}}], "zero_point_energy_meV_per_atom": 75.9, "vibrational_free_energy_meV_per_atom": {"50 K": 76, "100 K": 75, "200 K": 67, "298 K": 53, "600 K": -24, "1000 K": -180}, "vibrational_entropy_J_per_K_mol_atoms": {"50 K": 0.9, "100 K": 3.9, "200 K": 10.6, "298 K": 16.8, "600 K": 31.2, "1000 K": 43.2}, "isochoric_heat_capacity_J_per_K_mol_atoms": {"50 K": 2.4, "100 K": 6.4, "200 K": 13.4, "298 K": 17.8, "600 K": 22.7, "1000 K": 24.1}, "isochoric_specific_heat_at_298_K_J_per_g_K": 0.442, "mean_on_site_force_constant_N_per_m": {"Zn": 86, "Ge": 444, "Te": 780, "O": 262}, "rms_displacement_along_one_axis_at_298_K_Å": {"Zn": 0.087, "Ge": 0.062, "Te": 0.056, "O": 0.072}, "rms_displacement_along_one_axis_at_0_K_Å": {"Zn": 0.045, "Ge": 0.034, "Te": 0.028, "O": 0.051}, "rms_displacement_by_axis_at_298_K_Å": {"Zn": {"c": 0.086, "perpendicular to c": 0.087}, "Ge": {"c": 0.071, "perpendicular to c": 0.056}, "Te": {"c": 0.063, "perpendicular to c": 0.052}, "O": {"c": 0.075, "perpendicular to c": 0.071}}}, "ground_state": {"method": "r²SCAN", "program": "dft", "energy_above_hull_meV_per_atom": 9, "magnetic_order": "none"}, "notes_on_the_results": {"notes": ["The zone's boundary is listed only where a wave doubles the cell. The softest mode there has 44% of its kinetic energy on Te, 30% on O and 25% on Ge, and moves the atoms mostly perpendicular to c."]}, "run_times": {"this_property": ["r²SCAN single point, 13 runs (9 atoms, 192 k-points): 12 to 19 s each on 4 vCPUs (AMD EPYC), summing to 3.5 min.", "r²SCAN single point, 34 runs (18 atoms, 96 k-points): 5 to 15 s each on 16 vCPUs, summing to 5.2 min.", "r²SCAN DFPT permittivity and Born charges with their ground state (9 atoms, 150 k-points, further k-points of its own for the field's response): 15 s on 4 vCPUs (AMD EPYC 9R45).", "phonopy, phonon spectrum and thermal properties from given force constants (9 atoms): 3 s on 4 vCPUs (AMD EPYC).", "phonopy, phonon density of states from given force constants (9 atoms): 3 s on 4 vCPUs (AMD EPYC).", "phonopy, phonon dispersion from given force constants (9 atoms): 2 s on 4 vCPUs (AMD EPYC).", "Together these used 98 vCPU-minutes."]}}